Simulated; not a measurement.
{"formula": "Sc3Co7Zn2", "space_group": "R-3m", "property": "Bader charges", "method": {"name": "r²SCAN, with Bader's analysis of the density", "program": "our DFT code", "known_error": "In our tests on over 100 crystals, our DFT code's and VASP's mean charges of an element differed by 0.01 e in the median, and by about 0.3 e at most, in perchlorates, where our DFT code's match a calculation with all the electrons."}, "notes": ["Sites are numbered by element in the order of the structure's list, and are given only where an element's atoms differ by 0.05 e or more.", "A Bader charge is not an oxidation state: in a salt it's usually smaller, and in an alloy it also counts how the atoms share the space.", "Our own script averages the atoms' charges, and gives any maximum of the density on a bond between two like atoms of a non-metal or metalloid to those atoms.", "Electrons between the atoms, as in an electride, count as an atom's unless the density has a maximum there.", "The remaining notes are on the crystal's structure and ground state.", "r²SCAN puts the magnetic metals Cr, Fe and Co too low in energy beside many of their compounds, so one that has been made can seem unstable, most of all where that element is among its competing phases.", "r²SCAN can give a metal moments that are too large, or that the real one lacks, and can choose the wrong order."], "caution": "The crystal's structure or ground state is in some doubt; see the notes after the results.", "structure": {"cell": {"a": 4.868, "c": 24.188}, "sites": [["Sc", "3a", 0, 0, 0], ["Sc", "6c", 0, 0, 0.1408], ["Co", "3b", 0, 0, 0.5], ["Co", "18h", 0.1659, 0.8341, 0.2484], ["Zn", "6c", 0, 0, 0.3333]], "relaxed_in": "r²SCAN", "starting_structure": "a calculated one from the Alexandria database"}, "values": {"mean_charges_e": {"Sc": 1.54, "Co": -0.58, "Zn": -0.28}, "charges_of_unlike_sites_e": {"Sc1": 1.59, "Sc2": 1.52, "Co1": -0.63, "Co2": -0.57}, "mean_basin_volumes_Å3": {"Sc": 11.0, "Co": 15.0, "Zn": 14.0}}, "ground_state": {"method": "r²SCAN", "program": "our DFT code", "energy_above_hull_meV_per_atom": 19, "magnetic_order": "ferromagnetic", "kind_of_order_is_decided_in_this_method": false}, "notes_on_the_results": {"notes": ["The remaining notes are on the crystal's structure and ground state.", "The magnetic order is undecided, since the lowest states are too close to rank with confidence."]}, "run_times": {"this_property": ["Our DFT code, r²SCAN single point with Bader charges (12 atoms, 578 k-points, spin-polarised): 47 s on 16 vCPUs (AMD EPYC)."]}}